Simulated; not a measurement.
{"formula": "BaYPd4In2", "space_group": "P-6m2", "property": "relaxed structure and formation energy", "method": {"name": "r²SCAN", "program": "dft", "known_error": "On alloys and other crystals with few anions or none in our tests, it missed measured formation enthalpies by 0.05 eV per atom and volumes by 1.5% on average. Its competing phases and elements may have used any of our builds. Put on one zero, their energies agreed within 0.13 meV per atom in nine of ten, but about one magnetic run in fifty ended in another state."}, "notes": ["A learned potential took the relaxation's first steps, and DFT finished it. No distortion of lower symmetry was looked for, except any that an order of spins or orbitals brings, so the crystal may be unstable against one.", "The hull is built from a list of measured and predicted phases of these elements, in the same method. Most of those were relaxed by a learned potential and then loosely by DFT, which in a few left the potential's cell as it was.", "In our tests the cohesive energies of 22 transition metals missed by 0.4 eV per atom on average, and a compound carries its elements' errors in proportion.", "The states at the Fermi level are averaged over about 0.1 eV.", "A label such as Pd1 counts that element's sites, in the structure's order.", "Our list of phases has no other structure of this formula, so none was compared."], "structure": {"cell": {"a": 4.611, "c": 9.936}, "sites": [["Ba", "1a", 0, 0, 0], ["Y", "1d", "1/3", "2/3", 0.5], ["Pd", "2g", 0, 0, 0.35], ["Pd", "2h", "1/3", "2/3", 0.2157], ["In", "2i", "2/3", "1/3", 0.2763]], "relaxed_in": "r²SCAN", "before_relaxation": {"source": "a calculated one from the Open Quantum Materials Database", "space_group": "P-6m2", "cell": {"a": 4.647, "c": 9.785}, "sites": [["Ba", "1a", 0, 0, 0], ["Y", "1d", "1/3", "2/3", 0.5], ["Pd", "2g", 0, 0, 0.3491], ["Pd", "2h", "1/3", "2/3", 0.2088], ["In", "2i", "2/3", "1/3", 0.2754]]}}, "values": {"formation_energy_eV_per_atom": -0.766, "energy_above_hull_meV_per_atom": 23, "cohesive_energy_eV_per_atom": 4.19, "band_gap_eV": 0.0, "states_at_fermi_level_per_eV_per_atom": 0.48, "unenhanced_sommerfeld_coefficient_mJ_per_K2_per_mol_of_atoms": 1.13, "density_g_per_cm3": 8.0, "volume_Å3_per_atom": 22.87, "magnetic_order": "none", "dimensions_of_bonding": 3, "is_polar": false, "nearest_neighbours_Å": {"Pd–In": 2.73, "Y–Pd": 2.82, "Ba–Pd": 3.42}, "neighbours": {"Ba": "8 Pd (6 at 3.42 and 2 at 3.48 Å) and 6 In at 3.82 Å", "Y": "8 Pd (2 at 2.82 and 6 at 3.05 Å) and 6 In at 3.47 Å", "Pd1": "3 In at 2.76 Å, 4 Pd at 2.98 Å, 3 Y at 3.05 Å and 1 Ba at 3.48 Å", "Pd2": "3 In at 2.73 Å, 1 Y at 2.82 Å, 3 Pd at 2.98 Å and 3 Ba at 3.42 Å", "In": "6 Pd (3 at 2.73 and 3 at 2.76 Å), 3 Y at 3.47 Å and 3 Ba at 3.82 Å [distorted icosahedron]"}, "lowest_mixture_of_other_formulas": [{"formula": "BaPd2In", "space_group": "Pmmn", "share_of_atoms": 0.5, "formation_energy_eV_per_atom": -0.701, "structure_is_from": "OQMD"}, {"formula": "YPd2In", "space_group": "P6_3/mmc", "share_of_atoms": 0.5, "formation_energy_eV_per_atom": -0.876, "structure_is_by_analogy": true}], "energy_above_that_mixture_meV_per_atom": 23}, "notes_on_the_results": {"notes": ["The formation energy is relative to bcc Ba, hcp Y (ferromagnetic in r²SCAN, unlike the real metal; the moments lower that metal by about 40 meV per Y atom), fcc Pd (ferromagnetic in r²SCAN, unlike the real metal; the moments lower that metal by about 10 meV per Pd atom) and tetragonal In.", "No lower state came from starting with parallel spins."]}, "run_times": {"relaxation_and_ground_state": ["The learned potential PET-MAD, first guess at the structure, which DFT may not use (8 atoms): 10 s on 4 vCPUs (Intel Xeon).", "r²SCAN single point, 5 runs (8 atoms): from 8 s (75 k-points, spin-polarised) to 19 s (256 k-points, spin-polarised, light settings) on 4 vCPUs (AMD EPYC), summing to 59 s.", "r²SCAN relaxation (8 atoms, 256 k-points, 4 steps): 22 s on 4 vCPUs (AMD EPYC).", "r²SCAN relaxation (8 atoms, 605 k-points, 4 steps): 12 s on 16 vCPUs (AMD EPYC).", "r²SCAN single point with band energies (8 atoms, 324 k-points, bands at 114 k-points): 34 s on 4 vCPUs (AMD EPYC).", "Together these used 12 vCPU-minutes."]}}